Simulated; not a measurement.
{"formula": "C19H17ClO2", "space_group": "P-1", "property": "electric field gradients and quadrupole couplings", "method": {"name": "r²SCAN+rVV10", "program": "dft", "known_error": "In our tests on 74 crystals, 83 quadrupole couplings of various elements lay typically 10% from the measured ones, and within 25% four times in five, though small ones can be far off."}, "notes": ["The gradients are for atoms at rest. Vzz is the tensor's principal value of largest size. A coupling is the size of eQVzz/h, for the isotope's tabulated quadrupole moment Q (Stone, IAEA, INDC(NDS)-0833, 2021). A site's number counts its element's sites in the structure's order.", "Our tests had no ²H. Where water or a CH₃, NH₃ or NH₄ group turns, a measured coupling is an average, and can be far smaller.", "The remaining notes are on the crystal's structure and ground state.", "In a crystal of molecules, the gap in r²SCAN+rVV10 was typically 35 to 45% narrower than by G₀W₀ in our tests."], "caution": "Some of these results are doubtful; see the notes after them.", "values": {"sites": {"C1": {"Vzz_1e21_V_per_m2": 2.67, "asymmetry": 0.2}, "C2": {"Vzz_1e21_V_per_m2": 2.06, "asymmetry": 0.21}, "C3": {"Vzz_1e21_V_per_m2": 5.16, "asymmetry": 0.08}, "C4": {"Vzz_1e21_V_per_m2": 4.6, "asymmetry": 0.1}, "C5": {"Vzz_1e21_V_per_m2": -0.52, "asymmetry": 0.21}, "C6": {"Vzz_1e21_V_per_m2": 1.71, "asymmetry": 0.98}, "C7": {"Vzz_1e21_V_per_m2": 2.73, "asymmetry": 0.13}, "C8": {"Vzz_1e21_V_per_m2": 2.95, "asymmetry": 0.17}, "C9": {"Vzz_1e21_V_per_m2": -3.55, "asymmetry": 0.08}, "C10": {"Vzz_1e21_V_per_m2": 4.38, "asymmetry": 0.19}, "C11": {"Vzz_1e21_V_per_m2": 2.88, "asymmetry": 0.16}, "C12": {"Vzz_1e21_V_per_m2": 2.64, "asymmetry": 0.44}, "C13": {"Vzz_1e21_V_per_m2": -0.39, "asymmetry": 0.42}, "C14": {"Vzz_1e21_V_per_m2": 2.79, "asymmetry": 0.25}, "C15": {"Vzz_1e21_V_per_m2": 2.05, "asymmetry": 0.19}, "C16": {"Vzz_1e21_V_per_m2": -1.17, "asymmetry": 0.8}, "C17": {"Vzz_1e21_V_per_m2": 3.12, "asymmetry": 0.07}, "C18": {"Vzz_1e21_V_per_m2": 2.75, "asymmetry": 0.2}, "C19": {"Vzz_1e21_V_per_m2": -0.71, "asymmetry": 0.87}, "H1": {"Vzz_1e21_V_per_m2": 2.73, "asymmetry": 0.02, "isotope": "2H", "quadrupole_coupling_size_MHz": 0.189, "highest_NQR_line_MHz": 0.142}, "H2": {"Vzz_1e21_V_per_m2": 2.67, "asymmetry": 0.08, "isotope": "2H", "quadrupole_coupling_size_MHz": 0.184, "highest_NQR_line_MHz": 0.142}, "H3": {"Vzz_1e21_V_per_m2": 2.86, "asymmetry": 0.08, "isotope": "2H", "quadrupole_coupling_size_MHz": 0.198, "highest_NQR_line_MHz": 0.152}, "H4": {"Vzz_1e21_V_per_m2": 2.91, "asymmetry": 0.06, "isotope": "2H", "quadrupole_coupling_size_MHz": 0.201, "highest_NQR_line_MHz": 0.154}, "H5": {"Vzz_1e21_V_per_m2": 2.7, "asymmetry": 0.09, "isotope": "2H", "quadrupole_coupling_size_MHz": 0.186, "highest_NQR_line_MHz": 0.144}, "H6": {"Vzz_1e21_V_per_m2": 2.89, "asymmetry": 0.09, "isotope": "2H", "quadrupole_coupling_size_MHz": 0.199, "highest_NQR_line_MHz": 0.154}, "H7": {"Vzz_1e21_V_per_m2": 2.92, "asymmetry": 0.06, "isotope": "2H", "quadrupole_coupling_size_MHz": 0.201, "highest_NQR_line_MHz": 0.154}, "H8": {"Vzz_1e21_V_per_m2": 2.75, "asymmetry": 0.09, "isotope": "2H", "quadrupole_coupling_size_MHz": 0.19, "highest_NQR_line_MHz": 0.147}, "H9": {"Vzz_1e21_V_per_m2": 2.58, "asymmetry": 0.06, "isotope": "2H", "quadrupole_coupling_size_MHz": 0.178, "highest_NQR_line_MHz": 0.136}, "H10": {"Vzz_1e21_V_per_m2": 2.89, "asymmetry": 0.06, "isotope": "2H", "quadrupole_coupling_size_MHz": 0.2, "highest_NQR_line_MHz": 0.153}, "H11": {"Vzz_1e21_V_per_m2": 2.68, "asymmetry": 0.03, "isotope": "2H", "quadrupole_coupling_size_MHz": 0.185, "highest_NQR_line_MHz": 0.14}, "H12": {"Vzz_1e21_V_per_m2": 2.79, "asymmetry": 0.03, "isotope": "2H", "quadrupole_coupling_size_MHz": 0.193, "highest_NQR_line_MHz": 0.146}, "H13": {"Vzz_1e21_V_per_m2": 2.84, "asymmetry": 0.07, "isotope": "2H", "quadrupole_coupling_size_MHz": 0.196, "highest_NQR_line_MHz": 0.151}, "H14": {"Vzz_1e21_V_per_m2": 2.71, "asymmetry": 0.03, "isotope": "2H", "quadrupole_coupling_size_MHz": 0.188, "highest_NQR_line_MHz": 0.142}, "H15": {"Vzz_1e21_V_per_m2": 2.88, "asymmetry": 0.06, "isotope": "2H", "quadrupole_coupling_size_MHz": 0.199, "highest_NQR_line_MHz": 0.152}, "H16": {"Vzz_1e21_V_per_m2": 2.75, "asymmetry": 0.03, "isotope": "2H", "quadrupole_coupling_size_MHz": 0.19, "highest_NQR_line_MHz": 0.144}, "H17": {"Vzz_1e21_V_per_m2": 2.81, "asymmetry": 0.08, "isotope": "2H", "quadrupole_coupling_size_MHz": 0.194, "highest_NQR_line_MHz": 0.15}, "O1": {"Vzz_1e21_V_per_m2": -16.8, "asymmetry": 0.32, "isotope": "17O", "quadrupole_coupling_size_MHz": 10.4, "highest_NQR_line_MHz": 3.07}, "O2": {"Vzz_1e21_V_per_m2": 17.3, "asymmetry": 0.71, "isotope": "17O", "quadrupole_coupling_size_MHz": 10.7, "highest_NQR_line_MHz": 2.97}, "Cl": {"Vzz_1e21_V_per_m2": 36.0, "asymmetry": 0.02, "Vzz_axis": "towards a neighbouring C", "isotope": "35Cl", "quadrupole_coupling_size_MHz": 71.2, "highest_NQR_line_MHz": 35.6}}}, "structure": {"cell": {"a": 6.59, "b": 10.469, "c": 10.794, "alpha": 101.64, "beta": 90.92, "gamma": 91.5}, "sites": [["C", "2i", 0.0119, 0.4984, 0.2244], ["C", "2i", 0.0121, 0.4236, 0.6568], ["C", "2i", 0.0739, 0.81, 0.9269], ["C", "2i", 0.0843, 0.2687, 0.4195], ["C", "2i", 0.1099, 0.6778, 0.9613], ["C", "2i", 0.1405, 0.5885, 0.8343], ["C", "2i", 0.1414, 0.8506, 0.2166], ["C", "2i", 0.1409, 0.9168, 0.3419], ["C", "2i", 0.1937, 0.4341, 0.5941], ["C", "2i", 0.2818, 0.8804, 0.9344], ["C", "2i", 0.2964, 0.9006, 0.4252], ["C", "2i", 0.2992, 0.7686, 0.1721], ["C", "2i", 0.3121, 0.6993, 0.036], ["C", "2i", 0.3235, 0.5978, 0.7711], ["C", "2i", 0.3482, 0.5204, 0.6522], ["C", "2i", 0.436, 0.779, 0.9539], ["C", "2i", 0.4529, 0.8172, 0.3824], ["C", "2i", 0.4544, 0.7525, 0.2567], ["C", "2i", 0.4946, 0.6883, 0.832], ["H", "2i", 0.0183, 0.3554, 0.9892], ["H", "2i", 0.0578, 0.6857, 0.5979], ["H", "2i", 0.0158, 0.8648, 0.1551], ["H", "2i", 0.0168, 0.9805, 0.3735], ["H", "2i", 0.0556, 0.1979, 0.4795], ["H", "2i", 0.1095, 0.6436, 0.3848], ["H", "2i", 0.1529, 0.5074, 0.176], ["H", "2i", 0.1463, 0.2203, 0.3301], ["H", "2i", 0.2797, 0.9597, 0.0178], ["H", "2i", 0.2963, 0.9512, 0.5232], ["H", "2i", 0.3857, 0.606, 0.0327], ["H", "2i", 0.3781, 0.3692, 0.1463], ["H", "2i", 0.4224, 0.3119, 0.7762], ["H", "2i", 0.4281, 0.1745, -0.004], ["H", "2i", 0.4276, 0.1983, 0.5525], ["H", "2i", 0.4466, 0.2551, 0.2349], ["H", "2i", 0.4898, 0.527, 0.6038], ["O", "2i", 0.085, 0.148, 0.1018], ["O", "2i", 0.2339, 0.3639, 0.4777], ["Cl", "2i", 0.3233, 0.9577, 0.8033]], "relaxed_in": "r²SCAN+rVV10", "starting_structure": "a measured one from the Crystallography Open Database"}, "ground_state": {"method": "r²SCAN+rVV10", "program": "dft", "energy_above_hull_meV_per_atom": 188, "magnetic_order": "none"}, "notes_on_the_results": {"notes": ["By Löwdin's projections, Cl's p orbital along the axis of Vzz holds 1.28 electrons, and the two across it 1.96 each on average. These counts move charge from anions to cations, so they compare only between sites with like neighbours, and to about 0.03 electron. In our tests such counts followed large changes of a gradient, but not always those of about 10%.", "Where the asymmetry is near 1, Vzz's sign and axis say little.", "The remaining notes are on the crystal's structure and ground state.", "Its volume ends 5% smaller than in the measured structure from which it began. The calculation leaves out thermal and zero-point expansion."]}, "run_times": {"this_property": ["r²SCAN+rVV10 single point with electric field gradients (78 atoms, 54 k-points): 32 s on 16 vCPUs (Intel Xeon).", "r²SCAN+rVV10 single point (78 atoms, 54 k-points): 84 s on 16 vCPUs (Intel Xeon).", "Together these used 31 vCPU-minutes."]}}